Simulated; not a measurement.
{"title": "an adsorbed RuCl₃ taking Cl from the terrace, and leaving as RuCl₄, on Ru(0001) with 4 Cl on the cell's terrace", "sort": "a metal adatom's uptake of a ligand, and its desorption", "process": "chemical etching, by neutral molecules or atoms in a vacuum, with no ions, light or solvent", "equation": "*RuCl₃ + *Cl → RuCl₄(g)", "notation": "A star marks an atom or group that is bound to the metal, and (g) one molecule in the gas. The adatom is written with every ligand that touches it, whether or not that also touches the terrace.", "surface": "Ru(0001), with one Ru adatom as *RuCl₃, and 4 further Cl on the terrace in each cell (4.0 per nm²). A learned potential relaxed 240 arrangements, and DFT 3 of the lowest that have just those ligands on the adatom, a further Cl near it and a whole terrace. The lowest that kept those ligands and the terrace in DFT began the search for paths. But the energies count from a form that r²SCAN+rVV10 puts about 0.24 eV lower. It came from a later check, which compared the minima that DFT had already met with any new ones that a learned potential proposed and DFT relaxed, with the further Cl at any distance. Another may be lower still.", "series": [{"series": "A metal's adatom takes a ligand from the terrace and desorbs (the element that it takes: Cl; the atoms of that element that it already has: 3; its other ligands, which are O atoms: 0; the atoms of that element on the cell's terrace: 4)", "what_changes": "the metal and its face", "here": "Ru on Ru(0001)"}, {"series": "A metal's adatom takes a ligand from the terrace and desorbs (the metal and its face: Ru on Ru(0001); the atoms of that element that it already has: 3; its other ligands, which are O atoms: 0; the atoms of that element on the cell's terrace: 4)", "what_changes": "the element that it takes", "here": "Cl"}, {"series": "A metal's adatom takes a ligand from the terrace and desorbs (the metal and its face: Ru on Ru(0001); the element that it takes: Cl; its other ligands, which are O atoms: 0; the atoms of that element on the cell's terrace: 4)", "what_changes": "the atoms of that element that it already has", "here": 3}, {"series": "A metal's adatom takes a ligand from the terrace and desorbs (the metal and its face: Ru on Ru(0001); the element that it takes: Cl; the atoms of that element that it already has: 3; its other ligands, which are O atoms: 0)", "what_changes": "the atoms of that element on the cell's terrace", "here": 4}], "method": {"slab": "The slab was cut from the bulk crystal, with 4 atomic layers. The lowest 2 are held at the bulk's places. For this record DFT relaxed all but the 32 held atoms of the slab's 72 (Ru₆₅Cl₇), in a periodic cell of 10.79 by 10.79 Å at 120° (1.01 nm²) that is 22.5 Å high.", "dft": "Plane-wave PAW DFT, with a cutoff of 510 eV (around which the plane waves fade out), a 3×3 mesh of k-points shifted from Γ by 0.5 and 0.5 of a step, Gaussian smearing of 0.2 eV and a dipole correction. Each gas is one molecule in a box, at the same cutoff. Structures were converged on r²SCAN+rVV10's own forces, to 0.03 eV/Å unless a doubt says otherwise, by our optimiser, in which a learned potential only chooses the next point. Each energy is then a single point with a search for lower electronic states, magnetic ones included. The values in rev-vdW-DF2 and RPBE are such single points on r²SCAN+rVV10's structures, and not those methods' own minima or saddles. RPBE has no dispersion term, so can put a state that dispersion binds, as it does a large adsorbed molecule, far too high.", "search": "Paths were searched with the potential PET-MAD (PET-MAD-S 1.6, learned from r²SCAN without spin), with D3(BJ) added. From 4 choices of reacting atoms it relaxed 382 poses with the bonds half made, tried to climb from 20 of them to saddles, and drove the bonds from 40 other starts, and found 37 paths, repeats included. The choices were of these sorts: with Cl pulled along the terrace; with Cl pulled off the terrace. 3 of the lowest paths were then tried in DFT. The record gives the lowest, preferring those without side reactions. Each saddle has a negative curvature in DFT, and was followed down on both sides. A lower path, or another reaction altogether, may exist. Beside those counts, a second search from 52 new starts, with another learned potential, offered DFT no further path. The path leaves out a move of over 1 Å on the terrace. So a learned potential tried 247 hops, turns and uptakes, in search of a whole route, with any minima that the terrace's symmetry or an exchange of like atoms relates taken as one. DFT sized 2 routes, by a few steps of relaxation at new minima, and across the proposed modes of new saddles.", "zero_point_terms": "They are harmonic, from the vibrations of 9 atoms at and around the reacting bonds, with all the others held.", "warnings": "The optimiser's points go through the program's interface for dynamics, which can warn of a trajectory's energy whenever the search jumps to an unrelated structure. A real change of electronic state at a given structure shows against its single point, and is then listed as a doubt."}, "known_errors": ["This sort of step hasn't been checked against measurements. In a related check of 14 measured bonds of H, O, Cl and I atoms to metals, r²SCAN+rVV10 overbound by a mean 12% (28% in the four with a halogen), where RPBE erred by 5%.", "In 25 such steps whose site and path were searched again, from other seeds and harder, the barrier moved by a mean 0.09 eV (16%). It fell by 0.1 to 0.2 eV in four, and rose by 0.1 to 0.5 eV in six. ", "Energies are electronic ones, extrapolated to no smearing, with no zero-point, thermal or entropy terms and no spin–orbit coupling. They hold for this slab and coverage, and the slab's size wasn't varied for this case.", "The adatom stands for one that a step edge, an ion or earlier etching has supplied, and the cost of making it isn't included. Real metals often etch through a thicker reacted layer, or as dimers and trimers, which weren't calculated."], "doubts": ["The leaving molecule has an open shell, for which semilocal DFT without spin–orbit coupling is less sure. That bears only on the energies to the gas.", "Some of these results are doubtful; see the notes after them."], "reacting_bonds": {"mechanism_searched": "The adatom binds one more Cl, which may also stay bound to the terrace. The path ends at the adsorbed RuCl₄, if that has a minimum, and the desorption is then given only as an energy.", "bonds_to_form": ["Ru65–Cl70"], "bonds_free_to_break_or_stay": ["Ru64–Cl70", "Ru63–Cl70"]}, "outcome": "One saddle was found on the path. The step's largest rise is from the path's end to the products apart. The barrier's saddle is that of the approach across the terrace, with the new bond's atoms still 3.8 Å apart. The barrier counts from before a move of 1.8 Å to the path's start, whose own saddle wasn't located. At the path's end the new ligand is on 2 terrace atoms.", "values": [{"quantity": "barrier", "definition": "The energy of the saddle less that of the surface before the step. The path itself starts 0.25 eV above the latter, and no saddle between those two was converged.", "eV": {"r²SCAN+rVV10": 0.37, "rev-vdW-DF2": 0.28, "RPBE": 0.37}, "agreement": "The slab's 2 methods with dispersion span 0.09 eV, or 24% of r²SCAN+rVV10's value.", "zero_point_term_to_add_eV": {"r²SCAN+rVV10": 0.01}}, {"quantity": "reverse barrier", "definition": "The energy of the saddle less that of the path's end.", "eV": {"r²SCAN+rVV10": 0.39, "rev-vdW-DF2": 0.37, "RPBE": 0.33}, "agreement": "The slab's 2 methods with dispersion span 0.02 eV, or 5% of r²SCAN+rVV10's value.", "zero_point_term_to_add_eV": {"r²SCAN+rVV10": -0.02}}, {"quantity": "largest rise", "definition": "Each method's own largest rise from one state to a later one, between the reactants and the products, among the states that it calculated. In r²SCAN+rVV10 it's from the path's end to the products apart.", "eV": {"r²SCAN+rVV10": 6.4, "rev-vdW-DF2": 6.05, "RPBE": 3.51}, "agreement": "The slab's 2 methods with dispersion span 0.35 eV, or 5% of r²SCAN+rVV10's value.", "zero_point_term_to_add_eV": {"r²SCAN+rVV10": -0.04}}, {"quantity": "reaction energy", "definition": "The energy of the products apart less that of the surface before the step. It's negative where the step releases energy. The surface after is the lowest of 3 relaxed forms.", "eV": {"r²SCAN+rVV10": 6.38, "rev-vdW-DF2": 5.96, "RPBE": 3.51}, "agreement": "The slab's 2 methods with dispersion agree on the sign, and span 0.42 eV, or 7% of r²SCAN+rVV10's value. RPBE, without dispersion, has the same sign as r²SCAN+rVV10.", "zero_point_term_to_add_eV": {"r²SCAN+rVV10": -0.02}}, {"quantity": "reaction energy before anything leaves", "definition": "The energy of the path's end less that of the surface before the step. The path's end may not be the adsorbed product's lowest form.", "eV": {"r²SCAN+rVV10": -0.02, "rev-vdW-DF2": -0.09, "RPBE": 0.04}, "agreement": "The slab's 2 methods with dispersion agree on the sign, and span 0.07 eV.", "zero_point_term_to_add_eV": {"r²SCAN+rVV10": 0.03}}, {"quantity": "desorption energy of what leaves", "definition": "The energy of the products apart less that of the path's end. It includes the surface's relaxation afterwards, and no barrier to it was searched for. The path's end may not be the adsorbed product's lowest form.", "eV": {"r²SCAN+rVV10": 6.4, "rev-vdW-DF2": 6.05, "RPBE": 3.47}, "agreement": "The slab's 2 methods with dispersion agree on the sign, and span 0.35 eV, or 5% of r²SCAN+rVV10's value. RPBE, without dispersion, has the same sign as r²SCAN+rVV10.", "zero_point_term_to_add_eV": {"r²SCAN+rVV10": -0.04}}, {"quantity": "reaction energy to the lowest adsorbed product found", "definition": "The energy of the lowest adsorbed product found, less that of the surface before the step. It came from a later check, which compared the minima that DFT had already met with any new ones that a learned potential proposed and DFT relaxed. No path to it is given. In it the adatom is on 3 terrace atoms, and has Cl at 2.34 Å (on 1 terrace atom), Cl at 2.36 Å (on 1 terrace atom), Cl at 2.38 Å (on 1 terrace atom) and Cl at 2.45 Å (on 3 terrace atoms).", "eV": {"r²SCAN+rVV10": -0.17, "rev-vdW-DF2": -0.3, "RPBE": -0.22}, "agreement": "The slab's 2 methods with dispersion agree on the sign, and span 0.13 eV, or 76% of r²SCAN+rVV10's value. RPBE, without dispersion, has the same sign as r²SCAN+rVV10."}, {"quantity": "desorption energy from the lowest adsorbed product found", "definition": "The energy of the products apart less that of this adsorbed product. No barrier to it was searched for.", "eV": {"r²SCAN+rVV10": 6.55, "rev-vdW-DF2": 6.26, "RPBE": 3.72}, "agreement": "The slab's 2 methods with dispersion agree on the sign, and span 0.29 eV, or 4% of r²SCAN+rVV10's value. RPBE, without dispersion, has the same sign as r²SCAN+rVV10."}], "notes": ["In the surface after the step the other adsorbed Cl atoms are in the lowest arrangement that was relaxed for this record, so the energies to the gas include their rearranging.", "No rate is given, since the barrier or the vibrations that were calculated don't support one.", "In rev-vdW-DF2 the atoms' moments differ much from r²SCAN+rVV10's in the surface before the step and the saddle.", "In RPBE the atoms' moments differ much from r²SCAN+rVV10's in the saddle."], "states": {"about": "All of these are r²SCAN+rVV10's, unless a key names another method. An atom's number is its place in the cell, and a bonded neighbour is any atom within about 1.3 times the sum of the covalent radii, which at a saddle can be a mere contact. Energies count from the surface before the step, with any arriving gas far away. An imaginary wavenumber is from DFT's curvature along a direction that the optimiser's model gave, so its size is a lower limit. Atoms' moments are Hirshfeld's. Where a molecule has no bound empty level, its LUMO is a state of its box. A d band's centre is taken from 10 eV below the Fermi level to 5 eV above. The dipole is the whole cell's, and is positive where its positive end is on top.", "in_order": [{"state": "the surface before the step", "is": "a minimum", "energy_eV": 0.0, "lengths_Å": {"Ru65–Cl70": 5.61, "Ru64–Cl70": 2.51, "Ru63–Cl70": 2.48}, "bonded_neighbours_Å": {"Ru63": "Cl70 2.48, 9 Ru at 2.56 to 2.78", "Ru64": "Cl70 2.51, 9 Ru at 2.55 to 2.71", "Ru65": "Cl68 2.40, Cl66 2.41, Cl67 2.45, Ru50 2.63, Ru55 2.66, Ru51 2.67", "Cl70": "Ru63 2.48, Ru59 2.48, Ru64 2.51"}, "bader_charges_e": {"Ru63": 0.12, "Ru64": 0.15, "Ru65": 0.62, "Cl70": -0.47}, "moments_muB": {"cell": 1.69, "Ru63": 0.01, "Ru64": -0.03, "Ru65": 1.96, "Cl70": 0.0}, "work_function_eV": 5.11, "d_band_centres_from_the_fermi_level_eV": {"Ru63": -1.82, "Ru64": -1.82, "Ru65": -1.69}, "cell's_moment_by_method_muB": {"r²SCAN+rVV10": 1.7, "rev-vdW-DF2": 1.2, "RPBE": 1.3}, "dipole_e_Å": -0.01}, {"state": "the path's start", "is": "a minimum", "energy_eV": 0.25, "lengths_Å": {"Ru65–Cl70": 4.09, "Ru64–Cl70": 2.56, "Ru63–Cl70": 2.43}, "other_bonds_since_the_reactants": "Ru50–Cl66, Ru51–Cl66 and Ru62–Cl72 formed, and Ru50–Ru65, Ru51–Ru65, Ru53–Cl72 and Ru62–Cl66 parted"}, {"state": "the saddle", "is": "a saddle", "energy_eV": 0.37, "lengths_Å": {"Ru65–Cl70": 3.81, "Ru64–Cl70": 2.42, "Ru63–Cl70": 2.83}, "angles_deg": {"Ru64–Cl70–Ru65": 109, "Ru63–Cl70–Ru65": 120}, "imaginary_wavenumber_per_cm": 61, "bonded_neighbours_Å": {"Ru63": "9 Ru at 2.56 to 2.75, Cl70 2.83", "Ru64": "Cl70 2.42, 9 Ru at 2.55 to 2.72", "Ru65": "Ru55 2.29, Cl66 2.32, Cl67 2.37, Cl68 2.37", "Cl70": "Ru64 2.42, Ru59 2.48, Ru63 2.83"}, "bader_charges_e": {"Ru63": 0.13, "Ru64": 0.14, "Ru65": 0.66, "Cl70": -0.5}, "moments_muB": {"cell": 0.93, "Ru63": -0.01, "Ru64": 0.01, "Ru65": 0.6, "Cl70": 0.0}, "work_function_eV": 5.01, "dipole_e_Å": 0.04, "other_bonds_since_the_reactants": "Ru50–Cl66, Ru51–Cl66 and Ru62–Cl72 formed, and Ru50–Ru65, Ru51–Ru65, Ru53–Cl72, Ru57–Cl72 and Ru62–Cl66 parted"}, {"state": "the path's end", "is": "a minimum", "energy_eV": -0.02, "lengths_Å": {"Ru65–Cl70": 2.41, "Ru64–Cl70": 3.08, "Ru63–Cl70": 3.97}, "bonded_neighbours_Å": {"Ru63": "Cl72 2.45, 9 Ru at 2.57 to 2.72", "Ru64": "9 Ru at 2.54 to 2.71", "Ru65": "Ru55 2.31, Cl66 2.37, Cl68 2.37, Cl67 2.38, Cl70 2.41", "Cl70": "Ru65 2.41, Ru59 2.50, Ru60 2.66"}, "bader_charges_e": {"Ru63": 0.11, "Ru64": 0.05, "Ru65": 0.72, "Cl70": -0.49}, "work_function_eV": 5.06, "dipole_e_Å": 0.01, "other_bonds_since_the_reactants": "Ru50–Cl66, Ru51–Cl66, Ru60–Cl70, Ru62–Cl72 and Ru63–Cl72 formed, and Ru50–Ru65, Ru51–Ru65, Ru53–Cl72, Ru57–Cl72, Ru60–Cl69 and Ru62–Cl66 parted"}, {"state": "the surface after the step", "is": "a minimum", "bonded_neighbours_Å": {"Ru63": "Cl71 2.46, 9 Ru at 2.56 to 2.74", "Ru64": "Cl69 2.48, 9 Ru at 2.58 to 2.72"}, "bader_charges_e": {"Ru63": 0.11, "Ru64": 0.09}, "work_function_eV": 4.97, "dipole_e_Å": 0.09}, {"state": "the leaving gas", "is": "a molecule of RuCl₄", "lengths_Å": {"Ru65–Cl70": 2.23}, "bonded_neighbours_Å": {"Ru65": "Cl66 2.23, Cl70 2.23, Cl68 2.23, Cl67 2.23", "Cl70": "Ru65 2.23"}, "bader_charges_e": {"Ru65": 1.43, "Cl70": -0.36}, "moments_muB": {"molecule": 4.0, "Ru65": 2.68, "Cl66": 0.33, "Cl67": 0.33, "Cl68": 0.33}, "homo_lumo_gap_eV": {"r²SCAN+rVV10": 1.31}}]}, "structures": {"about": "Positions in Å of the reacting groups and the atoms that hold them, with the vacuum along +z. The minima and saddles are r²SCAN+rVV10's. The slab is periodic in its plane, so two bonded atoms may be printed a cell apart.", "the path's start": "Ru50 -0.03 3.13 12.32; Ru51 -1.35 5.42 12.32; Ru54 2.70 3.13 12.32; Ru55 1.35 5.45 12.27; Ru56 0.00 7.79 12.33; Ru59 4.09 5.47 12.31; Ru60 2.73 7.82 12.33; Ru63 6.73 5.46 12.29; Ru64 5.39 7.76 12.29; Ru65 1.47 5.58 14.54; Cl66 -0.57 4.32 14.46; Cl67 0.21 7.57 14.73; Cl68 2.71 3.55 14.71; Cl70 5.51 6.14 14.27", "the saddle": "Ru50 -0.03 3.12 12.31; Ru51 -1.35 5.42 12.30; Ru54 2.70 3.13 12.33; Ru55 1.35 5.46 12.29; Ru56 -0.01 7.77 12.33; Ru59 4.08 5.48 12.30; Ru60 2.70 7.82 12.28; Ru63 6.72 5.44 12.29; Ru64 5.39 7.76 12.29; Ru65 1.41 5.48 14.58; Cl66 -0.56 4.27 14.47; Cl67 0.12 7.46 14.73; Cl68 2.68 3.49 14.73; Cl70 5.07 6.51 14.34", "the path's end": "Ru50 -0.03 3.13 12.31; Ru51 -1.34 5.42 12.30; Ru54 2.70 3.12 12.32; Ru55 1.35 5.45 12.28; Ru56 0.01 7.78 12.33; Ru59 4.05 5.48 12.28; Ru60 2.71 7.78 12.27; Ru63 6.74 5.44 12.30; Ru64 5.40 7.79 12.28; Ru65 1.48 5.47 14.58; Cl66 -0.58 4.31 14.48; Cl67 0.26 7.51 14.71; Cl68 2.61 3.39 14.72; Cl70 3.62 6.59 14.48"}, "notes_on_the_results": {"doubts": ["Another proposed path, which might be lower, came to nothing in DFT. It reacted in another way first.", "The relaxation of the leaving gas ran out of steps, with a largest force of 0.04 eV/Å."]}, "run_times": ["search for an adatom's site with the learned potential PET-MAD and D3(BJ), 2 runs (72 atoms): 586 to 588 s each on 16 vCPUs (AMD EPYC).", "r²SCAN+rVV10 relaxation, with the learned potential PET-MAD choosing the steps, 13 runs (67 to 72 atoms): 155 to 3,169 s each on 16 vCPUs (AMD EPYC, AMD EPYC 9755, Intel Xeon, Intel Xeon 6975P-C).", "r²SCAN+rVV10 single point, with a search for lower electronic states, 15 runs (67 to 72 atoms): 492 to 3,008 s each on 16 vCPUs (AMD EPYC, AMD EPYC 9755, Intel Xeon, Intel Xeon 6975P-C).", "r²SCAN+rVV10 relaxations of a molecule in the DFT code, from several shapes and spins (5 atoms): 979 s on 8 vCPUs (AMD EPYC).", "starts for a second search with the learned potential PET-MAD and D3(BJ), 2 runs (72 atoms): 218 to 339 s each on 8 vCPUs (AMD EPYC).", "searches for saddles and their ends with a learned potential, and not DFT, 7 runs (72 atoms): 19 to 96 s each on one shared H100.", "search for the step's paths with the learned potential PET-MAD and D3(BJ), 2 runs (72 atoms): 703 to 1,441 s each on 16 vCPUs (AMD EPYC).", "r²SCAN+rVV10 search for saddles and their ends in the DFT code, with the learned potential PET-MAD choosing the steps (72 atoms): 15,578 s on 16 vCPUs (AMD EPYC).", "relaxations with the learned potential PET-MAD and D3(BJ) (67 atoms): 364 s on 8 vCPUs (AMD EPYC).", "r²SCAN+rVV10 relaxation of a molecule in the DFT code, with the learned potential PET-MAD choosing the steps, 3 runs (5 atoms): 126 to 207 s each on 8 vCPUs (AMD EPYC).", "r²SCAN+rVV10 single point of a molecule in the DFT code, with a search for lower electronic states, 2 runs (5 atoms): 45 to 146 s each on 8 vCPUs (AMD EPYC, Intel Xeon).", "rev-vdW-DF2 single point of a molecule in the DFT code, with a search for lower electronic states (5 atoms): 43 s on 8 vCPUs (AMD EPYC).", "RPBE single point of a molecule in the DFT code, with a search for lower electronic states (5 atoms): 22 s on 8 vCPUs (AMD EPYC).", "rev-vdW-DF2 single point, with a search for lower electronic states, 2 runs (72 atoms): 463 to 497 s each on 16 vCPUs (AMD EPYC 9755).", "RPBE single point, with a search for lower electronic states, 2 runs (72 atoms): 419 to 472 s each on 16 vCPUs (AMD EPYC 9755).", "rev-vdW-DF2 single points on 3 structures in the DFT code, with a search for lower electronic states (72 atoms): 674 s on 16 vCPUs (AMD EPYC).", "RPBE single points on 3 structures in the DFT code, with a search for lower electronic states (72 atoms): 1,096 s on 16 vCPUs (Intel Xeon).", "r²SCAN+rVV10 force constants by finite differences in the DFT code, 4 runs (67 to 72 atoms): 468 to 5,104 s each on 16 vCPUs (AMD EPYC, AMD EPYC 9755).", "r²SCAN+rVV10 force constants by finite differences in the DFT code (5 atoms): 227 s on 8 vCPUs (AMD EPYC).", "relaxations with a learned potential, and not DFT (72 atoms): 1 s on one shared H100.", "r²SCAN+rVV10 rough relaxation of a proposed saddle across its mode in the DFT code, with the learned potential PET-MAD choosing the steps, 6 runs (72 atoms): 1,147 to 1,817 s each on 16 vCPUs (AMD EPYC 9755, Intel Xeon 6975P-C).", "r²SCAN+rVV10 rough relaxation of a proposed minimum in the DFT code, with the learned potential PET-MAD choosing the steps, 4 runs (72 atoms): 1,036 to 1,867 s each on 16 vCPUs (AMD EPYC 9755, Intel Xeon 6975P-C, Intel Xeon Platinum 8488C)."]}